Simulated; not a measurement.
{"formula": "C14H8N6O2", "space_group": "P2_1/c", "property": "effective masses", "method": {"name": "r²SCAN+rVV10 without spin–orbit coupling or phonons, as the bare bands' conductivity masses, averaged over each edge's carriers at 300 K", "program": "The DFT code and BoltzTraP2 26.3.1"}, "notes": ["A carrier's mass is the harmonic mean over directions.", "The distance to the next band is the least at one k-point, among the states within 0.1 eV of the edge.", "A density-of-states mass gives the effective density of states at 300 K, and can lie under the conductivity mass where a band isn't parabolic.", "Coordinates of k are in the reciprocal axes of the conventional cell."], "caution": "The crystal's structure or ground state is in some doubt; see the notes after the results.", "structure": {"cell": {"a": 8.677, "b": 4.911, "c": 13.952, "beta": 99.92}, "sites": [["C", "4e", 0.0557, 0.0936, 0.4826], ["C", "4e", 0.0876, 0.08, 0.3872], ["C", "4e", 0.223, 0.0517, 0.0085], ["C", "4e", 0.2816, 0.6976, 0.671], ["C", "4e", 0.2967, 0.6486, 0.5763], ["C", "4e", 0.3768, 0.5748, 0.2017], ["C", "4e", 0.4455, 0.5022, 0.1246], ["H", "4e", 0.032, 0.5699, 0.8355], ["H", "4e", 0.2126, 0.5775, 0.7127], ["H", "4e", 0.391, 0.4755, 0.2715], ["H", "4e", 0.4726, 0.6544, 0.8871], ["O", "4e", 0.3974, 0.6675, 0.0474], ["N", "4e", 0.1229, 0.2195, 0.0435], ["N", "4e", 0.1831, 0.2431, 0.8565], ["N", "4e", 0.2538, 0.0546, 0.9174]], "relaxed_in": "r²SCAN+rVV10", "starting_structure": "a measured one from the Crystallography Open Database"}, "values": {"electron_mass_mₑ": 7.1, "electron_masses_by_direction_mₑ": {"at 2° from the normal to the bc plane": 3.6, "along b": 12, "at 2° from c": 16}, "electron_density_of_states_mass_mₑ": 5.3, "effective_density_of_conduction_states_at_300_K_per_cm3": 3e+20, "conduction_bottom_at": "zone-boundary point k = (0.5, 0, 0)", "distance_to_the_next_conduction_band_eV": 0.0, "hole_mass_mₑ": 8.4, "hole_masses_by_direction_mₑ": {"along b": 5.5, "at 27° from [101]": 8.8, "along [10−1]": 16}, "hole_density_of_states_mass_mₑ": 12, "effective_density_of_valence_states_at_300_K_per_cm3": 1.1e+21, "valence_top_at": "near k = (0, 0.39, 0)", "distance_to_the_next_valence_band_eV": 0.0}, "ground_state": {"method": "r²SCAN+rVV10", "program": "dft", "energy_above_hull_meV_per_atom": 385, "magnetic_order": "none"}, "notes_on_the_results": {"notes": ["The remaining notes are on the crystal's structure and ground state.", "Its volume ends 7% smaller than in the measured structure from which it began. The calculation leaves out thermal and zero-point expansion.", "In our tests on crystals of molecules, so narrow a gap in r²SCAN+rVV10 was typically 25 to 40% narrower than HSE06's, which may itself be too narrow."], "on_the_method": {"known_error": "We have no test on crystals of molecules or on bands as narrow as its electrons' and holes', whose masses depend strongly on the functional, and whose real carriers often hop as small polarons."}}, "run_times": {"this_property": ["r²SCAN+rVV10 single point with band energies, 6 runs (60 atoms, 18 k-points): from 8 s (bands at 1 k-point) to 2.2 min (bands at 320 k-points) on 16 vCPUs, summing to 6.2 min.", "BoltzTraP2, band interpolation and Boltzmann transport (60 atoms, 10 bands, 440 irreducible k-points): 3 s on 4 vCPUs (AMD EPYC).", "Together these used 99 vCPU-minutes."]}}